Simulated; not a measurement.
{"formula": "Ag5SbS4", "space_group": "Cmc2_1", "property": "lattice thermal conductivity", "of": {"temperature_K": 300}, "method": {"name": "the phonons' Boltzmann equation by relaxation times, with three-phonon and isotope scattering, and wave-like tunnelling between branches, on forces from r²SCAN", "program": "The DFT code and phono3py 4.13, with our own scripts for the force constants", "known_error": "In our tests near 300 K, some in PBEsol, crystals that were too anharmonic for this method or had imaginary modes came out at 0.3 to 4 times the measured value."}, "notes": ["An element's sites are numbered in the order in which the structure lists them.", "Wavevectors q are in the reciprocal axes of the conventional cell.", "The values leave out spin–orbit coupling.", "The remaining notes are on the crystal's structure and ground state.", "r²SCAN puts Cu's and Ag's filled d levels too high, so such a compound's gap is typically 0.6 to 1.1 eV too narrow, and can close."], "caution": "Some of these results are doubtful; see the notes after them.", "values": {"conductivity_W_per_m_K": null}, "structure": {"cell": {"a": 7.79, "b": 12.387, "c": 8.811}, "sites": [["Ag", "4a", 0, 0.1426, 0], ["Ag", "8b", 0.1927, 0.0592, 0.3485], ["Ag", "8b", 0.1845, 0.3776, 0.161], ["Sb", "4a", 0, 0.3267, 0.5645], ["S", "4a", 0, 0.0254, 0.6522], ["S", "4a", 0, 0.4843, 0.9713], ["S", "8b", 0.2318, 0.2659, 0.3974]], "relaxed_in": "r²SCAN", "starting_structure": "a measured one from the Crystallography Open Database"}, "ground_state": {"method": "r²SCAN", "program": "dft", "energy_above_hull_meV_per_atom": 8, "magnetic_order": "none"}, "notes_on_the_results": {"notes": ["The conductivity isn't settled, since the fitted force constants give imaginary phonons, among them one of 6i cm⁻¹ at q = (0, 0, 1/3) (in the Brillouin zone of Cmc2_1), with 90% of its kinetic energy on Ag (55% on Ag2 and 26% on Ag3), which may be the fit's error or a real instability.", "With the imaginary modes simply left out, phono3py gives 0.30 W/(m K) at 300 K, as a mean over directions, with principal values from 0.24 to 0.36. That is by relaxation times and tunnelling, and without four-phonon scattering. It may be far off, and counts as no value. In our test in DFT, five real crystals with modes of up to 110i cm⁻¹ came out at 0.3 to 1.9 times their measured conductivities.", "Its harmonic spectrum, by frozen waves, leaves it unsettled whether any mode is imaginary. The lowest came out at 6i cm⁻¹ at q = (0, 0, 1/3)."]}, "run_times": {"this_property": ["Drawing of randomly displaced supercells: 3 s on 4 vCPUs (Intel Xeon).", "r²SCAN single point, 74 runs: from 12 s (60 atoms, 6 k-points) to 68 s (80 atoms, 4 k-points) on 16 vCPUs, summing to 32 min.", "r²SCAN DFPT permittivity and Born charges with their ground state (20 atoms, 60 k-points, further k-points of its own for the field's response): 3.0 min on 16 vCPUs (AMD EPYC).", "phono3py, harmonic phonons, after a fit of force constants to given forces (20 atoms, 350 q-points): 83 s on 16 vCPUs (AMD EPYC).", "phono3py, phonon Boltzmann transport by relaxation times with three-phonon scattering, after a fit of force constants to given forces (20 atoms, 350 q-points): 2.6 min on 16 vCPUs (AMD EPYC).", "Together these used 10 vCPU-hours."]}}